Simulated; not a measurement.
{"formula": "Zr2NiGeSi", "space_group": "C2/m", "property": "optical response and colour of a metal", "method": {"name": "r²SCAN", "program": "dft", "known_error": "In our tests on 21 metals, its reflectance near 633 nm missed the measured one by 4 percentage points in the median, but by 19 to 28 in copper, TiN and AuAl₂, and in an earlier test by 38 in VN."}, "notes": ["The spectrum is that of independent particles, without local fields or spin–orbit coupling. The free electrons' damping isn't calculated, but taken as 0.1 eV. The transitions between bands are smeared by 0.1 eV, and their lifetimes, which would smooth peaks and dips, are left out.", "A reflectance is a flat surface's at normal incidence, and the colour is that of its mirror reflection in daylight. They and ε are means over polarisations. The film is free-standing and has that mean ε, and the sunlight is AM1.5G. The sphere is far smaller than the wavelength, and a value for a range is a mean over photon energy.", "The lowest plasmon is taken as the first energy at which ε₁ rises through zero with an ε₂ under 2, or under 5 if that zero is sharp. The strongest peak of energy loss can lie far higher. Over 8 eV ε₁ often grazes zero, so the plasmon can be many eV wide, and another zero could have counted. Its energy hasn't been tested against measurement."], "structure": {"cell": {"a": 9.887, "b": 3.908, "c": 9.611, "beta": 118.04}, "sites": [["Zr", "4i", -0.0001, 0, 0.3292], ["Zr", "4i", 0.1893, 0, 0.1066], ["Ni", "4i", 0.2768, 0, 0.6391], ["Ge", "4i", 0.4782, 0, 0.1212], ["Si", "4i", 0.3551, 0, 0.4351]], "relaxed_in": "r²SCAN", "starting_structure": "a guess, made by putting other elements into another crystal's structure, and relaxing or resizing it with learned potentials"}, "values": {"unscreened_plasma_energy_of_free_electrons_eV": 2.88, "least_unscreened_plasma_energy_over_polarisations_eV": 2.63, "polarisation_of_plasmon_and_onset": "in the direction in which the crystal conducts best", "lowest_plasmon_eV": 18.04, "interband_onset_eV": null, "reflectance_percent": {"450 nm": 44, "550 nm": 48, "633 nm": 52, "650 nm": 52}, "permittivity_at_633_nm": {"ε1": 4.2, "ε2": 22}, "interband_ε2": {"0.5 eV": 43, "0.75 eV": 29, "1 eV": 24, "1.25 eV": 23, "1.5 eV": 22, "2 eV": 21, "3 eV": 14, "5 eV": 11}, "colour_CIELAB": {"L*": 75, "a*": 1, "b*": 5, "C*": 5}, "sunlight_absorbed_by_an_opaque_piece_percent": 49, "daylight_through_a_10_nm_film_percent": 25, "width_of_hyperbolic_range_eV": 0.0, "absorption_of_a_small_sphere_in_water_um2_per_um3": {"400 to 700 nm": 13, "700 to 1350 nm": 5.0}, "mean_interband_ε2_from_800_to_2500_nm": 26}, "ground_state": {"method": "r²SCAN", "program": "dft", "energy_above_hull_meV_per_atom": 0, "magnetic_order": "none"}, "notes_on_the_results": {"notes": ["The free electrons' plasma energy is 2.88 eV (3.2 at 28° from a, 2.8 at 56° from c and 2.6 along b). The plasmon is given for light polarised in the direction in which the crystal conducts best. That polarisation's ε₁ first rises through zero at 1.02 eV, but with an ε₂ of 24 that is too damped to count as a plasmon. The lowest zero that is sharp, or has little loss, is the plasmon at 18.04 eV.", "For light polarised in the direction in which the crystal conducts best, the ε₂ of the transitions between bands is already over 1 at 0.3 eV, the lowest energy that is looked at, so no onset is given. A clear window, in which it stays under 1 just above the plasmon, is looked for only where the plasmon lies under 5 eV.", "At 633 nm, depending on the polarisation, the reflectance runs from 51 to 54%, a contrast of 4 points by the unrounded values.", "The absorption of a small sphere of it in water has no strong, clear peak between 0.5 and 5 eV, but rises to 41 μm² per μm³ by 5 eV. The sphere's plasmon needs ε₁ near −3.5 and a small ε₂.", "From 0.51 eV to 1.13 eV, ε₁ is negative for one polarisation and positive for another, and that is the widest of several such stretches. But to count as hyperbolic it has to be larger in size than ε₂ in both, and no such range is 0.05 eV wide. Within that stretch it comes nearest at 0.70 eV, where ε is −14 + 38i at 6° from c and 11 + 30i along b."]}, "run_times": {"this_property": ["r²SCAN single point with independent-particle optics (10 atoms, 450 k-points, 141 bands, k·p interpolation between the k-points): 53 s on 16 vCPUs (AMD EPYC)."]}}